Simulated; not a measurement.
{"formula": "K3MnCl7", "space_group": "P4/mbm", "property": "Bader charges", "method": {"name": "r²SCAN+U+rVV10 (U = 1.7 eV on Mn), with Bader's analysis of the density", "program": "our DFT code", "known_error": "In our tests on over 100 crystals, our DFT code's and VASP's mean charges of an element differed by 0.01 e in the median, and by about 0.3 e at most, in perchlorates, where our DFT code's match a calculation with all the electrons."}, "notes": ["Sites are numbered by element in the order of the structure's list, and are given only where an element's atoms differ by 0.05 e or more.", "A Bader charge is not an oxidation state: in a salt it's usually smaller, and in an alloy it also counts how the atoms share the space.", "Our own script averages the atoms' charges, and gives any maximum of the density on a bond between two like atoms of a non-metal or metalloid to those atoms.", "The remaining notes are on the crystal's structure and ground state.", "In our tests on five chlorides and bromides, the gap in r²SCAN with a U was up to 1.5 eV too narrow.", "r²SCAN+U+rVV10 can choose the wrong magnetic order, or give one to a crystal that really has none."], "values": {"mean_charges_e": {"K": 0.88, "Mn": 1.66, "Cl": -0.62}, "charges_of_unlike_sites_e": {"Cl1": -0.86, "Cl2": -0.57, "Cl3": -0.58}, "mean_basin_volumes_Å3": {"K": 22.1, "Mn": 8.2, "Cl": 31.0}}, "structure": {"cell": {"a": 9.383, "c": 6.621}, "sites": [["K", "2a", 0, 0, 0], ["K", "4h", 0.1744, 0.6744, 0.5], ["Mn", "2d", 0, 0.5, 0], ["Cl", "2b", 0, 0, 0.5], ["Cl", "4g", 0.1713, 0.6713, 0], ["Cl", "8k", 0.3804, 0.8804, 0.2473]], "relaxed_in": "r²SCAN+U+rVV10 (U = 1.7 eV on Mn)", "starting_structure": "a calculated one from the Alexandria database"}, "ground_state": {"method": "r²SCAN+U+rVV10", "program": "our DFT code", "energy_above_hull_meV_per_atom": 57, "magnetic_order": "antiferromagnetic"}, "run_times": {"this_property": ["Our DFT code, r²SCAN+U+rVV10 single point with Bader charges (44 atoms, 36 k-points, spin-polarised): 59 s on 16 vCPUs (AMD EPYC)."]}}